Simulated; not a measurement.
{"formula": "C8H22Al2F2N2O8P2", "space_group": "P-1", "property": "lattice thermal conductivity", "of": {"temperature_K": 600}, "method": {"name": "the phonons' Boltzmann equation with three-phonon, four-phonon and isotope scattering, and wave-like tunnelling between branches, on forces from r²SCAN+rVV10", "program": "The DFT code, phono3py 4.13 and FourPhonon 1.3, with our own scripts for the force constants", "known_error": "In our tests near 300 K, some in PBEsol, crystals that were too anharmonic for this method or had imaginary modes came out at 0.3 to 4 times the measured value."}, "notes": ["An element's sites are numbered in the order in which the structure lists them.", "Wavevectors q are in the reciprocal axes of the conventional cell.", "The remaining notes are on the crystal's structure and ground state.", "The gap in r²SCAN+rVV10 is typically 20 to 30% too narrow, by our tests."], "caution": "Some of these results are doubtful; see the notes after them.", "structure": {"cell": {"a": 4.975, "b": 9.104, "c": 10.513, "alpha": 64.81, "beta": 85.12, "gamma": 77.54}, "sites": [["N", "2i", 0.0476, 0.3635, 0.1926], ["H", "2i", 0.1058, 0.7023, 0.7986], ["H", "2i", -0.0358, 0.1468, 0.4624], ["H", "2i", 0.138, 0.5941, 0.0589], ["H", "2i", 0.1743, 0.2183, 0.5413], ["H", "2i", 0.1958, 0.5169, 0.5449], ["H", "2i", 0.2181, 0.413, 0.929], ["H", "2i", 0.2311, 0.4499, 0.3107], ["H", "2i", 0.2403, 0.2967, 0.1816], ["H", "2i", 0.2342, 0.3872, 0.7258], ["H", "2i", 0.3195, 0.1374, 0.4186], ["H", "2i", 0.3756, 0.5698, 0.6505], ["Al", "2i", 0.2938, 0.8835, 0.1769], ["C", "2i", 0.0114, 0.48, 0.9363], ["C", "2i", 0.0644, 0.3831, 0.3269], ["C", "2i", 0.1362, 0.2105, 0.4441], ["C", "2i", 0.2013, 0.5156, 0.6486], ["P", "2i", 0.2981, 0.8983, 0.8746], ["O", "2i", 0.0186, 0.0513, 0.1413], ["O", "2i", 0.3701, 0.8353, 0.032], ["O", "2i", 0.4031, 0.7628, 0.8262], ["O", "2i", 0.4202, 0.0545, 0.7903], ["F", "2i", 0.23, 0.715, 0.3131]], "relaxed_in": "r²SCAN+rVV10", "starting_structure": "a measured one from the Crystallography Open Database"}, "values": {"conductivity_W_per_m_K": null}, "ground_state": {"method": "r²SCAN+rVV10", "program": "dft", "energy_above_hull_meV_per_atom": 66, "magnetic_order": "none"}, "notes_on_the_results": {"notes": ["The conductivity isn't settled, since at 600 K the calculated widths of its phonons are on average 59.8% of their frequencies, counting none as over 100%, and we trust this perturbation theory only up to 8%. Without four-phonon scattering, whose calculated rates are unsure once they are so high, the mean width would be 12.5%. The fitted force constants give no imaginary phonon.", "Much of the heat would pass by tunnelling between modes, which this method overestimates in a crystal of weakly bound layers, chains or molecules. The solution itself came to 5.06 W/(m K), as a mean over directions. That and the figures below may be far off, and count as no values. In our tests, crystals that were too anharmonic mostly came out at 0.4 to 0.9 times their measured conductivities, but CuI at 4 times. The force constants were fitted to the forces in 142 randomly displaced supercells, with Born charges found by perturbation theory with r²SCAN.", "By direction, the solution came to 6.83 W/(m K) along a, 5.42 along b and 3.83 along c, and its principal values are 3.56, 4.05 and 7.58. The lowest lies 16° from the normal to a and b. The lowest isn't settled, since much of it is tunnelling between modes, which this method overestimates across weakly bound layers or chains. The middle principal value, 4.05, may be too high, since 100% of it is tunnelling between modes, which this method overestimates across weakly bound chains or molecules.", "The heat capacity is 2.79 MJ/(m³ K). In displacements as large as classical thermal motion's, the cubic forces are 19% of the harmonic ones. The strongest bonds set that figure, which says little of a loosely held atom. Over all the modes, most of which carry little heat, the phonons' widths are on average 59.8% of their frequencies, and would be 12.5% without four-phonon scattering. Four-phonon collisions make 49% of the scattering of those that carry the heat.", "Half of the heat is carried by phonons below 574 cm⁻¹, and nine tenths below 1091, in a spectrum that reaches 3148 and whose widest gap runs from 1622 to 2984. Half is carried by free paths of over 0.28 nm, in modes that hold 1.9% of the heat capacity. Half is carried by phonons that are faster than 1.6 km/s, and half by those that live longer than 0.22 ps. These medians follow whichever modes still carry the heat, so more scattering can raise them.", "By frequency, in steps of 200 cm⁻¹ from zero, the shares of the heat are 22, 5, 29, 28, 2 and 13%. By branch, counted from the lowest at each wavevector, the first 6 carry 9, 4, 1, 0, 0 and 0%, and the other 132 together 84%.", "These are the 8 modes with the largest shares of the heat on this mesh of 105 wavevectors, each with its number of equivalent wavevectors, its frequency, speed and lifetime, and their joint share: branch 1 at q = (0, 1/5, 0), ×2, 18 cm⁻¹, 2.8 km/s, 0.43 ps, 3.4%; branch 1 at q = (1/7, 1/5, 0), ×2, 24 cm⁻¹, 2.8 km/s, 0.37 ps, 3.4%; branch 2 at q = (0, 1/5, −1/3), ×2, 39 cm⁻¹, 2.5 km/s, 0.25 ps, 1.4%; branch 1 at q = (1/7, 0, 0), ×2, 17 cm⁻¹, 2.1 km/s, 0.17 ps, 0.9%; branch 52 at q = (3/7, 3/5, 0), ×2, 553 cm⁻¹, 1.8 km/s, 0.42 ps, 0.9%; branch 53 at q = (3/7, 1/5, 0), ×2, 573 cm⁻¹, 1.9 km/s, 0.38 ps, 0.9%; branch 3 at q = (0, 1/5, 0), ×2, 35 cm⁻¹, 4.4 km/s, 0.04 ps, 0.8%; branch 53 at q = (3/7, 2/5, 1/3), ×2, 573 cm⁻¹, 1.9 km/s, 0.36 ps, 0.8%. The modes nearest Γ also stand for the longer waves that the mesh misses, so their shares, and those of the lowest frequencies, depend on the mesh. The four-phonon rates are sampled at random, so the lifetime and share of a mode that is scattered mostly that way can be far off.", "It would be 3% higher without four-phonon scattering, the same with one isotope of each element, and the same by relaxation times. Tunnelling between modes gives 99% of it, or 5.0 W/(m K), which is left out of the shares of the heat above. In grains of 100 nm, whose walls scatter every phonon, it is 5.06 W/(m K), or 100% as much. That includes 5.0 W/(m K) of tunnelling, which was calculated again with the walls' scattering added to the modes' widths. Of the heat in those grains, tunnelling aside, half is carried below 574 cm⁻¹ and nine tenths below 1091, and the lowest three branches carry 15%. Tunnelling isn't calculated again for the mean values without four-phonon scattering and with one isotope of each element, but is held at 5.0 W/(m K).", "By the fitted force constants, the lowest optical mode at Γ is 42 cm⁻¹, with 36% of its kinetic energy on C (31% on C3), 19% on F, 16% on O and 16% on H; and the lowest mode of the waves that double the cell, at q = (0, 0, 1/2), is 22 cm⁻¹, moving the atoms mostly along a, with 34% of its kinetic energy on O, 16% on P, 15% on C and 14% on Al. Under 40 cm⁻¹ the fit can be off by tens of cm⁻¹, and can hide a weak instability. A mode can be low because its atoms are heavy, so these shares needn't show which atom is held most loosely.", "At 600 K its phonons are strongly damped. Heat then also shifts their frequencies, which is left out, and can change the value by a third or more. The widths and the four-phonon share may be too high, and the conductivity too low, since the crystal has stiff bonds, with phonons up to 3148 cm⁻¹, and where such bonds swing, as in a molecular ion, this method can overstate four-phonon scattering. Hydrogen's zero-point motion is large, and its effect on the force constants is left out. In our test, r²SCAN gave LiH 1.5 times its measured conductivity, and NaH 3 times a pressed pellet's.", "In its harmonic spectrum, by frozen waves, a mode at Γ or on the zone's boundary is too soft, beside the calculation's noise, to be sure of its frequency or that it's real.", "The remaining notes are on the crystal's structure and ground state.", "Its volume ends 5% smaller than in the measured structure from which it began. The calculation leaves out thermal and zero-point expansion."]}, "run_times": {"this_property": ["Drawing of randomly displaced supercells: 12 s on 4 vCPUs (AMD EPYC).", "r²SCAN+rVV10 single point, 146 runs: from 6 s (138 atoms, 2 k-points) to 43 s (230 atoms, 4 k-points) on 16 vCPUs, summing to 45 min.", "r²SCAN DFPT permittivity and Born charges with their ground state (46 atoms, 30 k-points, further k-points of its own for the field's response): 30 s on 16 vCPUs (Intel Xeon).", "phono3py and FourPhonon, phonon Boltzmann transport with three-phonon scattering and randomly sampled four-phonon processes, after a fit of force constants to given forces (46 atoms, 105 three-phonon q-points): 99 min on 16 vCPUs (Intel Xeon).", "Together these used 38 vCPU-hours."]}}